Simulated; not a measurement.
{"formula": "FeSi", "space_group": "Pm-3m", "property": "band gap", "method": {"name": "HSE06, without phonons or spin–orbit coupling", "program": "dft", "known_error": "In our tests HSE06 closed several narrow gaps, of up to 0.3 eV, and an optical one of 0.75 eV. A zero can also be false where the real crystal has a lower symmetry."}, "notes": ["The remaining notes are on the crystal's structure and ground state.", "r²SCAN puts the magnetic metals Cr, Fe and Co too low in energy beside many of their compounds, so one that has been made can seem unstable, most of all where that element is among its competing phases."], "values": {"band_gap_eV": 0.0}, "measured": ["Measured on FeSi (ε, B20, P213): band gap 0.06 eV.", "Measured on FeSi (cubic B20, P213): band gap 0.07 eV (single crystal, 10 K, infrared reflectivity with Kramers-Kronig analysis).", "Measured on FeSi (phase not stated): band gap 0.05 eV (100 to 170 K, transport gap from intrinsic conductivity, intrinsic conductivity Arrhenius fit)."], "structure": {"cell": {"a": 2.727}, "sites": [["Fe", "1a", 0, 0, 0], ["Si", "1b", 0.5, 0.5, 0.5]], "relaxed_in": "r²SCAN", "starting_structure": "a calculated one from the Materials Cloud three-dimensional crystals database, as copied in the data set Massive Atomic Diversity"}, "ground_state": {"method": "r²SCAN", "program": "dft", "energy_above_hull_meV_per_atom": 6, "band_gap_eV": 0.0, "magnetic_order": "none"}, "notes_on_the_results": {"notes": ["The remaining notes are on the crystal's structure and ground state.", "The crystal lies 6 meV per atom above another structure of this formula, one from the Materials Project in space group P2_13."]}, "run_times": {"this_property": ["HSE06 single point with band energies (2 atoms, 686 k-points, bands at 5 k-points): 31 s on 16 vCPUs (Intel Xeon)."]}}